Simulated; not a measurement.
{"formula": "Ni3Pt", "space_group": "Pm-3m", "property": "relaxed structure and formation energy", "method": {"name": "r²SCAN", "program": "dft", "known_error": "On magnetic metals in our tests, it missed measured formation enthalpies by 0.08 eV per atom and volumes by 2% on average."}, "notes": ["A learned potential took the relaxation's first steps, and DFT finished it. No distortion of lower symmetry was looked for, except any that an order of spins or orbitals brings, so the crystal may be unstable against one.", "The values with spin–orbit coupling rest on a further run, with no atom moved and the spins started along c. All the others leave it out.", "The hull is built from a list of measured and predicted phases of these elements, in the same method. Most of those were relaxed by a learned potential and then loosely by DFT, which in a few left the potential's cell as it was.", "In our tests the cohesive energies of 22 transition metals missed by 0.4 eV per atom on average, and a compound carries its elements' errors in proportion.", "The states at the Fermi level are averaged over about 0.1 eV.", "The formation energy is relative to ferromagnetic fcc Ni and fcc Pt.", "r²SCAN can give a metal moments that are too large, or that the real one lacks, and can choose the wrong order."], "caution": "Some of these results are doubtful; see the notes after them.", "values": {"formation_energy_eV_per_atom": -0.09, "energy_above_hull_meV_per_atom": 0, "cohesive_energy_eV_per_atom": 5.0, "band_gap_eV": 0.0, "states_at_fermi_level_per_eV_per_atom": 1.29, "unenhanced_sommerfeld_coefficient_mJ_per_K2_per_mol_of_atoms": 3.04, "density_g_per_cm3": 12.96, "volume_Å3_per_atom": 11.89, "magnetic_order": "ferromagnetic", "kind_of_order_is_decided_in_this_method": true, "net_moment_μB_per_formula_unit": 2.85, "formation_energy_with_spin_orbit_eV_per_atom": -0.087, "band_gap_with_spin_orbit_eV": 0.0, "states_at_fermi_level_with_spin_orbit_per_eV_per_atom": 1.29, "dimensions_of_bonding": 3, "is_polar": false, "nearest_neighbours_Å": {"Ni–Ni": 2.56, "Ni–Pt": 2.56}, "neighbours": {"Ni": "8 Ni at 2.56 Å and 4 Pt at 2.56 Å [cuboctahedron]", "Pt": "12 Ni at 2.56 Å [cuboctahedron]"}, "shortest_distances_of_other_pairs_Å": {"Pt–Pt": 3.62}, "lowest_mixture_of_other_formulas": [{"formula": "Ni4Pt", "space_group": "I4/m", "share_of_atoms": 0.5, "formation_energy_eV_per_atom": -0.066, "structure_is_from": "Alexandria"}, {"formula": "Ni7Pt3", "space_group": "C2/m", "share_of_atoms": 0.5, "formation_energy_eV_per_atom": -0.093, "structure_is_from": "Alexandria"}], "energy_above_that_mixture_meV_per_atom": -10}, "measured": ["The measured temperature of disordering is 853 K (quoted by Sadhukhan et al., arXiv:1705.06549, 2017).", "Measured: saturation moment per atom 0.415 μB (Cu3Au type, 0 K, ordered state)."], "structure": {"cell": {"a": 3.623}, "sites": [["Ni", "3c", 0, 0.5, 0.5], ["Pt", "1a", 0, 0, 0]], "relaxed_in": "r²SCAN", "before_relaxation": {"source": "a calculated one from the Materials Project", "space_group": "Pm-3m", "cell": {"a": 3.625}, "sites": [["Ni", "3c", 0, 0.5, 0.5], ["Pt", "1a", 0, 0, 0]]}}, "notes_on_the_results": {"notes": ["Another structure of this formula, one from the Materials Project in space group I4/mmm, lies 1 meV per atom above the crystal, which counts as a tie, and has nearly the same volume.", "The relaxed crystal is itself among the listed phases, one from the Materials Project, and the Materials Project or the COD lists a sample in its space group."]}, "run_times": {"relaxation_and_ground_state": ["r²SCAN single point, 13 runs: from 4 s (4 atoms, 11×11×11 k-mesh, light settings) to 82 s (8 atoms, 512 k-points, spin-polarised, light settings) on 4 vCPUs (Intel Xeon), summing to 9.0 min.", "r²SCAN single point (16 atoms, 256 k-points, spin-polarised, light settings): 26 s on 16 vCPUs (Intel Xeon).", "r²SCAN relaxation (4 atoms, 864 k-points, spin-polarised, 4 steps): 32 s on 4 vCPUs (Intel Xeon).", "r²SCAN relaxation, 2 runs (spin-polarised): 56 s (4 atoms, 4,394 k-points, 3 steps) and 66 s (8 atoms, 432 k-points, 5 steps) on 16 vCPUs (Intel Xeon).", "r²SCAN single point with band energies (4 atoms, 4,394 k-points, bands at 176 k-points, spin-polarised): 65 s on 4 vCPUs (Intel Xeon).", "r²SCAN single point with density of states (4 atoms, 2,916 k-points, spin-polarised): 50 s on 4 vCPUs (Intel Xeon).", "r²SCAN+SOC single point with density of states (4 atoms, 2,916 k-points): 2.7 min on 16 vCPUs (Intel Xeon).", "Together these used 2.1 vCPU-hours."]}}